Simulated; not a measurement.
{"formula": "MnAlO3", "space_group": "P-1", "property": "electric field gradients and quadrupole couplings", "method": {"name": "r²SCAN+U (U = 1.7 eV on Mn)", "program": "dft", "known_error": "In our tests on 74 crystals, none a known magnet or with a U, 83 quadrupole couplings lay typically 10% from the measured ones, but small ones can be far off, and in four salts with nearly degenerate d orbitals Fe's Mössbauer splittings were mostly 1.6 to 3 times too large."}, "notes": ["The gradients are for atoms at rest. Vzz is the tensor's principal value of largest size. A coupling is the size of eQVzz/h, for the isotope's tabulated quadrupole moment Q (Stone, IAEA, INDC(NDS)-0833, 2021). A site's number counts its element's sites in the structure's order.", "The gradients are those of the magnetic state, whose order, uneven filling of the orbitals or slight distortion can give a site a gradient or an asymmetry that the structure's symmetry forbids. Where it makes a site's atoms differ, the largest is given. An NQR line leaves out the hyperfine field of that order, which would split it.", "The remaining notes are on the crystal's structure and ground state.", "In our tests on oxides, the gap in r²SCAN with a U missed measured ones by 0.5 eV on average, and was about as often too wide as too narrow.", "r²SCAN+U can choose the wrong magnetic order, or give one to a crystal that really has none."], "caution": "Some of these results are doubtful; see the notes after them.", "values": {"sites": {"Mn": {"Vzz_1e21_V_per_m2": -2.3, "asymmetry": 0.51, "isotope": "55Mn", "quadrupole_coupling_size_MHz": 18.3, "highest_NQR_line_MHz": 5.26}, "Al": {"Vzz_1e21_V_per_m2": -0.84, "asymmetry": 0.49, "Vzz_axis": "at 18° to its shortest bond (to O)", "isotope": "27Al", "quadrupole_coupling_size_MHz": 2.98, "highest_NQR_line_MHz": 0.857}, "O1": {"Vzz_1e21_V_per_m2": -3.87, "asymmetry": 0.28, "isotope": "17O", "quadrupole_coupling_size_MHz": 2.39, "highest_NQR_line_MHz": 0.707}, "O2": {"Vzz_1e21_V_per_m2": 4.87, "asymmetry": 0.96, "isotope": "17O", "quadrupole_coupling_size_MHz": 3.01, "highest_NQR_line_MHz": 0.803}, "O3": {"Vzz_1e21_V_per_m2": -5.23, "asymmetry": 0.96, "isotope": "17O", "quadrupole_coupling_size_MHz": 3.24, "highest_NQR_line_MHz": 0.862}}}, "structure": {"cell": {"a": 4.793, "b": 4.921, "c": 5.175, "alpha": 63.66, "beta": 88.92, "gamma": 62.39}, "sites": [["Mn", "2i", 0.1436, 0.216, 0.4415], ["Al", "2i", 0.351, 0.8001, 0.0444], ["O", "2i", 0.0528, 0.9972, 0.2458], ["O", "2i", 0.2856, 0.2655, 0.7592], ["O", "2i", 0.4141, 0.3517, 0.2182]], "relaxed_in": "r²SCAN+U (U = 1.7 eV on Mn)", "starting_structure": "a calculated one from the Materials Project"}, "ground_state": {"method": "r²SCAN+U", "program": "dft", "energy_above_hull_meV_per_atom": 45, "magnetic_order": "antiferromagnetic"}, "notes_on_the_results": {"notes": ["By Löwdin's projections, Al's p orbital along the axis of Vzz holds 0.43 electrons, and the two across it 0.44 each on average. These counts move charge from anions to cations, so they compare only between sites with like neighbours, and to about 0.03 electron. In our tests an imbalance of under 0.2 electron followed the gradient poorly.", "Where the asymmetry is near 1, Vzz's sign and axis say little.", "The remaining notes are on the crystal's structure and ground state.", "The electrons with a U may settle in several states, and this is the lowest that a search found in this cell."]}, "run_times": {"this_property": ["r²SCAN+U single point with electric field gradients (10 atoms, 432 k-points, spin-polarised): 42 s on 16 vCPUs (AMD EPYC).", "r²SCAN+U single point (10 atoms, 432 k-points, spin-polarised): 46 s on 16 vCPUs (AMD EPYC).", "Together these used 23 vCPU-minutes."]}}